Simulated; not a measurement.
{"formula": "Rb2KOsO4", "space_group": "I4/mmm", "property": "magnetic ground state among collinear orders", "method": {"name": "r²SCAN", "program": "dft", "known_error": "On insulators without a U in our tests, it told rightly whether a magnet has a net moment or is an antiferromagnet in 124 of 135, missed measured ordered moments by 0.4 μB on average, and gave an order to 9 of 22 that really have none. Its competing phases and elements may have used any of our builds. Put on one zero, their energies agreed within 0.13 meV per atom in nine of ten, but about one magnetic run in fifty ended in another state."}, "notes": ["The moments are spins alone, and a site's is that within a sphere whose radius is about 0.4 of its atom's shortest bond. That holds only a third to three quarters of a 4d or 5d ion's spin.", "The values with spin–orbit coupling rest on a further run, with no atom moved and the spins started along c. All the others leave it out.", "The magnetic orders were compared without spin–orbit coupling, which is strong on Os, and can change which is lowest."], "caution": "Some of these results are doubtful; see the notes after them.", "values": {"magnetic_order": "antiferromagnetic", "kind_of_order_is_decided_in_this_method": false, "net_moment_μB_per_formula_unit": 0.0, "site_moments_μB": {"Os": [0.33, -0.33], "O": [0.21, -0.21, 0.03, -0.03]}, "with_spin_orbit": {"sizes_of_spin_moments_μB": {"Os": 0.32, "O": {"from": 0.02, "to": 0.2}}}, "without_it_on_the_same_k_points": {"sizes_of_spin_moments_μB": {"Os": 0.33, "O": {"from": 0.03, "to": 0.21}}}, "list_of_orders_from_another_structure_or_filling": [{"order": "the ground state's order (spins opposed in all of the Os–Os pairs at 5.87 Å and none at 5.92 Å)", "energy_meV_per_magnetic_atom": -0.6}, {"order": "parallel spins", "energy_meV_per_magnetic_atom": 0}, {"order": "spins opposed in all of the Os–Os pairs at 5.87 Å and all at 5.92 Å", "energy_meV_per_magnetic_atom": 0.4}, {"order": "spins opposed in none of the Os–Os pairs at 5.87 Å and all at 5.92 Å", "energy_meV_per_magnetic_atom": 0.6}]}, "structure": {"cell": {"a": 6.399, "c": 7.545}, "sites": [["Rb", "4d", 0, 0.5, 0.25], ["K", "2a", 0, 0, 0], ["Os", "2b", 0, 0, 0.5], ["O", "8h", 0.2969, 0.2969, 0]], "relaxed_in": "r²SCAN", "starting_structure": "a calculated one, made by putting other elements into a structure from the Materials Project or the Crystallography Open Database and relaxing it with the learned potential PET-OMat"}, "ground_state": {"method": "r²SCAN", "program": "dft", "energy_above_hull_meV_per_atom": 0}, "notes_on_the_results": {"notes": ["By their coarse meshes of k-points, the list's energies can be several meV off.", "The runs in the list of orders had another structure, spin state or filling of the orbitals than the ground state, so their energies don't measure the coupling of its spins.", "The magnetic order is undecided, since the lowest states are too close to rank with confidence. One of them has a net moment of 1.0 μB per formula unit, and the values are for another. Spins are opposed in half of the Os–Os pairs at 5.89 Å and in all at 6.40 Å. The spins form alternating (110) layers, 4.5 Å apart.", "This is the lowest state found from 11 collinear starts. The list's distances and energies, per Os, are from rougher runs with fewer k-points, on one structure close to the final one. With the two compared states relaxed and with the full k-points, this state lies 0.6 meV per Os below parallel spins. The gap depends on the order: in r²SCAN and on the same k-points, another state, with a net moment of 1.0 μB per formula unit, has a gap that is 0.10 eV narrower.", "Parallel spins gain 100 meV per Os on leaving the crystal's symmetry, under which the electrons share a degenerate level's orbitals equally. That comes from filling some of those orbitals rather than others, together with the distortion, and mostly from the filling if the atoms hardly move. The comparison of the orders allows for it.", "A distortion to a lower symmetry strains the crystal by up to 0.7% and shifts atoms by up to 0.03 Å, which is averaged out in the structure that is given. Before that averaging, Os has 4 O (2 at 1.79 and 2 at 1.88 Å).", "Without a U, the gap in r²SCAN of a compound with moments on an open d shell can be several times too narrow."]}}